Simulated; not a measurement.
{"material": "amorphous SiO₂/largely crystalline HfO₂ with an oxide layer of 75% Mo and 25% Ti", "family": "dipole layers between amorphous silica and largely crystalline hafnia", "design": {"dopant": "Mo", "codopant": "Ti", "share": 25}, "added_cations_1e14_per_cm2": {"Mo": 5.44, "Ti": 1.81}, "method": "Learned potentials made this structure. NEP89 quenched the two films, and PET-MAD relaxed them, and then, with every mass set to 25 u, melted the middle of the stack at 5000 K, held it at 3200 K for 4.5 ps, cooled it to 1400 K in 9 ps and then to 100 K, and relaxed it. r²SCAN at 500 eV (PAW, Γ point, dipole correction) then relaxed it for up to 12 steps, towards 0.12 eV/Å. Atoms tagged 0 stayed where the potentials put them, and those tagged 2 moved as one body. The undoped stacks' and crystalline oxides' values were calculated beforehand in the DFT code, with the same PAW files. A threshold shift is the vacuum step of a blank, which is the same stack with a layer of HfO₂, less this stack's.", "check_against_measurements": "This method missed its check: for six elements, differences between mean shifts were 0.32 V off, where 0.25 was allowed and predicting no change gives 0.44. That supports a large change's direction, and not its size. The other quantities are unchecked. No measured shift was compared for Mo. Measured with Ti alone, in other stacks: about +0.25 V for 1 nm of its oxide (Maeng et al., Applied Physics Letters 96, 082905, 2010).", "limits": "There is no silicon channel, gate metal or fixed charge, and the layer was put at the interface by hand. The potentials have no explicit long-range electrostatics. PET-MAD's energies favour large dipoles more than r²SCAN's do, so it probably exaggerates differences between layers. The slab's free faces can set its gap. The melt's height is fixed by an assumed volume for each oxide, which the added thickness mostly repeats.", "note": "This is one small glass. Its step scatters from glass to glass by 0.6 to 1.2 V, depending on the layer, so only the mean of many is a prediction. A state's shares are as the DFT code divides it among the atoms, and another division would give other shares.", "zero_of_the_shifts": "The blank only adds HfO₂ to HfO₂, which should shift nothing, yet its vacuum step lies 0.26 ± 0.05 V from that of the stack with no layer, for an unknown cause. So the zero of these shifts is unsure by about that much, and those from the blank were mostly more negative than the measured ones.", "threshold_shift_of_all_cells_V": {"mean": -0.298, "standard_error": 0.073, "cells": 119, "mean_from_the_stack_with_no_layer": -0.015}, "left_out_of_the_mean_because": "the gap was under 0.2 eV", "r2SCAN": {"vacuum_step_hafnia_less_silica_eV": -3.192, "slab_gap_eV": 0.046, "highest_filled_state_shares": {"Si": 0.06, "O": 0.94, "Hf": 0.0, "Mo": 0.0, "Ti": 0.0}, "lowest_empty_state_shares": {"Si": 0.0, "O": 0.36, "Hf": 0.05, "Mo": 0.58, "Ti": 0.02}, "threshold_shift_V": 1.327, "largest_force_left_eV_per_angstrom": 0.075, "dopants": {"Mo": {"effective_coordination_number": 4.37, "oxygen_bond_angstrom": 1.814, "share_of_its_oxygens_on_Si": 0.04, "share_of_its_oxygens_on_Hf": 0.52}, "Ti": {"effective_coordination_number": 4.3, "oxygen_bond_angstrom": 1.875, "share_of_its_oxygens_on_Si": 0.1, "share_of_its_oxygens_on_Hf": 0.4}}, "Si_O_Si_bridges": 47, "oxygens_on_one_Si": 2, "O_O_bonds": 0}, "structure_from_the_learned_potentials": {"cell_angstrom": [10.5, 10.5, 30.0], "elements": "Si O O O O Si O Si O O O O O O O O Si O O O O Si Si O Si Si Si Si O O O O O O O O O Si O O O Si Si O O O Si O Si Si Si Si O O Si O O O O O O O Si Si O O Si Si O Si O O O O O O O Hf O O O O O O Hf Hf Hf Hf Hf Hf Hf O O Hf Hf Hf Hf Hf Hf Hf Hf Hf Hf O O O O O Hf O O O Hf O O Hf O O O O O O O O O O O O O Hf O O Hf O O O O O Hf O O O O O Mo O O O Ti Mo Mo O O O O O O O O O O O O O O O Mo Mo Mo O Ti O O O", "tags": "000001100110010111111111100010001000000110111110011101001001010011111110221112121112121112222121111112212212211121221112221222122211222211122112111111111111111111111111111111", "positions_angstrom": [[9.438, 1.567, 7.211], [3.667, 6.087, 7.37], [10.252, 8.343, 5.591], [7.912, 2.169, 7.364], [0.241, 3.894, 8.492], [0.753, 8.077, 11.96], [4.058, 1.183, 15.961], [0.986, 3.529, 7.119], [6.335, 0.138, 7.126], [6.781, 5.585, 11.415], [5.107, 9.943, 9.655], [3.45, 8.221, 8.894], [4.907, 9.695, 5.234], [1.364, 2.06, 10.81], [9.073, 8.654, 8.09], [1.132, 3.922, 12.819], [0.228, 5.161, 12.253], [6.848, 0.719, 11.184], [0.494, 5.173, 10.662], [4.107, 10.116, 12.59], [2.421, 8.25, 11.94], [6.292, 6.96, 10.642], [7.15, 1.511, 12.53], [0.578, 6.661, 12.753], [9.936, 4.843, 9.487], [6.342, 1.71, 7.481], [2.511, 9.424, 8.304], [1.383, 8.343, 5.794], [9.964, 0.334, 10.924], [2.467, 2.821, 7.241], [5.47, 8.047, 7.174], [5.261, 2.635, 6.665], [7.413, 3.089, 12.301], [9.355, 0.16, 6.43], [1.267, 4.969, 6.445], [10.402, 2.577, 6.355], [9.43, 6.233, 8.831], [3.481, 10.419, 5.646], [10.253, 1.352, 8.605], [1.72, 10.31, 9.424], [5.464, 6.533, 9.31], [2.72, 5.62, 6.124], [4.264, 1.217, 12.551], [8.635, 4.109, 10.153], [5.975, 1.942, 9.018], [5.198, 7.772, 11.582], [1.487, 2.372, 12.429], [7.583, 8.795, 5.845], [6.082, 9.27, 6.31], [5.569, 0.846, 10.137], [3.992, 8.515, 12.396], [9.153, 7.721, 9.444], [2.229, 6.995, 5.36], [8.436, 0.68, 13.147], [9.071, 9.065, 6.501], [2.196, 9.582, 5.075], [0.422, 1.381, 13.156], [1.453, 8.596, 7.4], [3.56, 4.339, 5.458], [7.702, 7.733, 10.237], [3.37, 10.364, 7.286], [10.403, 8.034, 10.521], [4.518, 7.212, 8.183], [3.714, 2.834, 6.144], [5.684, 1.556, 13.457], [9.146, 4.956, 12.567], [9.92, 0.256, 12.548], [7.936, 4.45, 11.594], [2.955, 2.017, 13.074], [0.6, 0.904, 9.903], [4.496, 1.716, 11.056], [3.457, 1.497, 5.214], [0.264, 9.789, 22.898], [3.768, 2.015, 23.106], [9.066, 1.276, 17.659], [2.586, 0.952, 20.754], [5.492, 8.597, 21.275], [7.267, 0.543, 24.487], [5.487, 3.324, 21.2], [7.263, 9.788, 22.9], [7.226, 5.854, 19.298], [8.577, 6.739, 17.356], [2.019, 3.512, 21.307], [5.515, 6.95, 24.918], [7.282, 4.556, 20.833], [3.766, 0.541, 24.486], [9.222, 2.32, 19.427], [7.169, 9.886, 20.746], [1.874, 7.519, 19.18], [2.015, 8.38, 23.383], [9.016, 3.133, 23.402], [9.014, 4.507, 24.872], [2.017, 1.693, 24.922], [8.87, 7.154, 19.48], [5.516, 8.38, 23.382], [0.036, 9.881, 20.774], [4.254, 4.892, 17.076], [5.447, 2.058, 19.362], [5.615, 7.097, 19.727], [3.838, 4.69, 20.828], [3.824, 9.798, 20.608], [7.265, 5.799, 24.497], [3.765, 5.8, 24.496], [5.54, 5.886, 21.292], [9.015, 6.948, 24.918], [5.514, 9.754, 24.85], [9.062, 9.56, 16.525], [2.013, 4.507, 24.871], [5.517, 3.131, 23.403], [1.855, 8.798, 21.049], [7.189, 8.421, 19.341], [6.778, 0.408, 18.462], [0.265, 5.799, 24.496], [0.222, 6.246, 19.202], [3.764, 4.539, 22.917], [0.266, 0.543, 24.486], [8.709, 0.62, 20.6], [5.314, 3.043, 17.437], [7.133, 1.476, 15.8], [0.264, 4.541, 22.916], [5.515, 4.508, 24.871], [7.266, 4.541, 22.916], [3.652, 3.122, 19.446], [0.266, 2.018, 23.107], [9.018, 9.752, 24.851], [2.014, 6.949, 24.916], [5.514, 0.582, 20.788], [3.766, 7.263, 23.101], [0.264, 7.262, 23.099], [9.016, 8.378, 23.383], [3.886, 9.024, 16.475], [9.118, 3.395, 21.219], [2.017, 3.132, 23.402], [9.016, 1.692, 24.924], [7.265, 7.262, 23.1], [7.268, 2.017, 23.108], [10.326, 5.24, 15.663], [7.252, 2.92, 19.501], [0.391, 4.935, 20.82], [5.518, 1.692, 24.925], [2.017, 9.754, 24.851], [9.029, 5.869, 21.045], [8.979, 8.589, 21.238], [3.761, 9.788, 22.898], [8.754, 5.111, 16.671], [3.864, 8.107, 19.445], [4.36, 8.05, 13.975], [1.951, 9.464, 18.33], [5.372, 2.481, 15.641], [1.953, 2.208, 19.602], [5.663, 7.901, 15.295], [2.364, 6.33, 14.732], [0.692, 7.646, 16.637], [7.422, 4.574, 15.754], [10.267, 8.773, 19.037], [2.33, 4.35, 16.569], [9.043, 3.961, 17.955], [4.685, 3.997, 15.212], [0.371, 1.074, 19.767], [2.689, 6.495, 17.576], [6.948, 7.276, 14.426], [0.527, 3.48, 19.354], [5.271, 6.578, 16.49], [4.147, 0.33, 18.656], [2.124, 1.761, 17.948], [6.446, 9.334, 16.092], [1.532, 5.935, 16.119], [7.742, 0.272, 16.94], [3.158, 10.462, 17.013], [1.491, 10.409, 16.145], [0.358, 9.308, 17.138], [0.03, 9.262, 12.859], [4.587, 5.427, 19.008], [2.234, 6.006, 20.663]]}, "structure_after_r2SCAN": {"cell_angstrom": [10.5, 10.5, 30.0], "elements": "Si O O O O Si O Si O O O O O O O O Si O O O O Si Si O Si Si Si Si O O O O O O O O O Si O O O Si Si O O O Si O Si Si Si Si O O Si O O O O O O O Si Si O O Si Si O Si O O O O O O O Hf O O O O O O Hf Hf Hf Hf Hf Hf Hf O O Hf Hf Hf Hf Hf Hf Hf Hf Hf Hf O O O O O Hf O O O Hf O O Hf O O O O O O O O O O O O O Hf O O Hf O O O O O Hf O O O O O Mo O O O Ti Mo Mo O O O O O O O O O O O O O O O Mo Mo Mo O Ti O O O", "tags": "000001100110010111111111100010001000000110111110011101001001010011111110221112121112121112222121111112212212211121221112221222122211222211122112111111111111111111111111111111", "positions_angstrom": [[9.438, 1.567, 7.211], [3.667, 6.087, 7.37], [10.252, 8.343, 5.591], [7.912, 2.169, 7.364], [0.241, 3.894, 8.492], [0.693, 8.03, 11.928], [3.927, 0.81, 15.709], [0.986, 3.529, 7.119], [6.335, 0.138, 7.126], [6.756, 5.538, 11.387], [5.035, 9.908, 9.664], [3.45, 8.221, 8.894], [4.907, 9.695, 5.234], [1.328, 2.045, 10.806], [9.073, 8.654, 8.09], [1.094, 3.89, 12.815], [0.174, 5.121, 12.24], [6.829, 0.642, 11.121], [0.453, 5.153, 10.664], [4.009, 10.042, 12.534], [2.355, 8.166, 11.845], [6.288, 6.91, 10.595], [7.128, 1.438, 12.45], [0.49, 6.63, 12.754], [9.916, 4.833, 9.466], [6.342, 1.71, 7.481], [2.511, 9.424, 8.304], [1.383, 8.343, 5.794], [9.95, 0.311, 10.906], [2.467, 2.821, 7.241], [5.47, 8.047, 7.174], [5.261, 2.635, 6.665], [7.351, 3.022, 12.239], [9.355, 0.16, 6.43], [1.267, 4.969, 6.445], [10.402, 2.577, 6.355], [9.43, 6.233, 8.831], [3.481, 10.419, 5.646], [10.253, 1.352, 8.605], [1.714, 10.292, 9.439], [5.468, 6.481, 9.273], [2.72, 5.62, 6.124], [4.192, 1.136, 12.457], [8.62, 4.079, 10.124], [5.972, 1.927, 9.017], [5.181, 7.729, 11.513], [1.444, 2.341, 12.414], [7.583, 8.795, 5.845], [6.082, 9.27, 6.31], [5.542, 0.799, 10.081], [3.926, 8.453, 12.242], [9.128, 7.714, 9.422], [2.229, 6.995, 5.36], [8.403, 0.62, 13.102], [9.071, 9.065, 6.501], [2.196, 9.582, 5.075], [0.38, 1.353, 13.147], [1.453, 8.596, 7.4], [3.56, 4.339, 5.458], [7.685, 7.7, 10.224], [3.37, 10.364, 7.286], [10.354, 8.023, 10.511], [4.518, 7.212, 8.183], [3.714, 2.834, 6.144], [5.637, 1.42, 13.368], [9.098, 4.876, 12.549], [9.899, 0.218, 12.519], [7.895, 4.391, 11.552], [2.916, 1.952, 13.028], [0.591, 0.881, 9.886], [4.475, 1.681, 11.004], [3.457, 1.497, 5.214], [0.088, 9.41, 22.58], [3.592, 1.636, 22.788], [8.991, 0.884, 17.363], [2.36, 0.539, 20.476], [5.333, 8.221, 20.958], [7.091, 0.164, 24.168], [5.32, 2.952, 20.903], [7.087, 9.41, 22.581], [7.06, 5.497, 18.995], [8.44, 6.379, 17.052], [1.833, 3.121, 20.992], [5.339, 6.571, 24.599], [7.106, 4.2, 20.518], [3.59, 0.163, 24.167], [9.04, 1.951, 19.111], [6.999, 9.521, 20.421], [1.701, 7.141, 18.846], [1.839, 8.002, 23.064], [8.84, 2.755, 23.084], [8.838, 4.129, 24.553], [1.84, 1.314, 24.604], [8.698, 6.79, 19.181], [5.339, 8.001, 23.064], [-0.116, 9.513, 20.448], [4.152, 4.545, 16.782], [5.284, 1.684, 19.086], [5.437, 6.729, 19.417], [3.663, 4.311, 20.513], [3.641, 9.427, 20.298], [7.088, 5.421, 24.178], [3.588, 5.421, 24.178], [5.366, 5.522, 20.991], [8.838, 6.57, 24.599], [5.338, 9.375, 24.531], [8.921, 9.19, 16.221], [1.837, 4.129, 24.553], [5.34, 2.753, 23.085], [1.672, 8.393, 20.749], [7.013, 8.055, 19.022], [6.667, 0.067, 18.223], [0.089, 5.42, 24.177], [0.043, 5.877, 18.912], [3.587, 4.161, 22.599], [0.09, 0.164, 24.167], [8.547, 0.25, 20.308], [5.168, 2.689, 17.18], [7.021, 1.176, 15.6], [0.088, 4.162, 22.597], [5.339, 4.129, 24.552], [7.09, 4.163, 22.598], [3.485, 2.706, 19.178], [0.089, 1.639, 22.788], [8.842, 9.374, 24.532], [1.838, 6.57, 24.597], [5.337, 0.209, 20.51], [3.589, 6.884, 22.782], [0.088, 6.884, 22.78], [8.839, 8.0, 23.064], [3.746, 8.643, 16.282], [8.956, 3.031, 20.905], [1.841, 2.753, 23.084], [8.84, 1.313, 24.606], [7.089, 6.884, 22.781], [7.091, 1.639, 22.79], [10.24, 4.888, 15.363], [7.084, 2.571, 19.206], [0.213, 4.557, 20.503], [5.342, 1.313, 24.606], [1.84, 9.376, 24.532], [8.85, 5.501, 20.746], [8.812, 8.222, 20.922], [3.584, 9.409, 22.579], [8.65, 4.768, 16.347], [3.68, 7.724, 19.155], [4.252, 7.907, 13.828], [1.766, 9.131, 18.073], [5.244, 2.124, 15.376], [1.765, 1.82, 19.298], [5.54, 7.605, 15.089], [2.373, 6.029, 14.538], [0.607, 7.243, 16.468], [7.332, 4.263, 15.404], [10.078, 8.415, 18.727], [2.233, 3.973, 16.267], [8.864, 3.603, 17.636], [4.619, 3.671, 14.956], [0.185, 0.707, 19.45], [2.581, 6.073, 17.337], [6.803, 6.999, 14.18], [0.355, 3.107, 19.034], [5.173, 6.25, 16.273], [3.984, -0.042, 18.392], [1.96, 1.397, 17.64], [6.318, 9.044, 15.885], [1.448, 5.555, 15.842], [7.612, -0.079, 16.678], [3.007, 10.1, 16.737], [1.358, 9.999, 15.851], [0.197, 8.936, 16.844], [0.008, 9.228, 12.846], [4.453, 5.011, 18.73], [2.06, 5.609, 20.337]]}, "run_times": ["melt and quench of 2 cells with the learned potential PET-MAD, 64 runs (174 atoms): 2,381 to 6,620 s each on 4 vCPUs (AMD EPYC, Intel Xeon).", "r²SCAN relaxation, 127 runs (174 atoms): 99 to 1,526 s each on 16 vCPUs (AMD EPYC, Intel Xeon).", "HSE06 single point, 4 runs (174 atoms): 614 to 946 s each on 16 vCPUs (AMD EPYC, Intel Xeon)."]}